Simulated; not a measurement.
{"formula": "Ba3TiTa2O9", "space_group": "P-1", "property": "Bader charges", "method": {"name": "r²SCAN+U (U = 1.4 eV on Ti), with Bader's analysis of the density", "program": "our DFT code", "known_error": "In our tests on over 100 crystals, our DFT code's and VASP's mean charges of an element differed by 0.01 e in the median, and by about 0.3 e at most, in perchlorates, where our DFT code's match a calculation with all the electrons."}, "notes": ["A Bader charge is not an oxidation state: in a salt it's usually smaller, and in an alloy it also counts how the atoms share the space.", "Our own script averages the atoms' charges, and gives any maximum of the density on a bond between two like atoms of a non-metal or metalloid to those atoms.", "Electrons between the atoms, as in an electride, count as an atom's unless the density has a maximum there.", "The values leave out spin–orbit coupling.", "The remaining notes are on the crystal's structure and ground state.", "r²SCAN+U can choose the wrong magnetic order, or give one to a crystal that really has none.", "A U can give moments to a compound with one d electron that really has none, as it does the metal SrVO₃, and VO₂, whose ions really pair.", "With a U, an order of the d orbitals can distort a crystal far more than it really does."], "caution": "The crystal's structure or ground state is in some doubt; see the notes after the results.", "structure": {"cell": {"a": 5.787, "b": 5.792, "c": 7.114, "alpha": 90.23, "beta": 90.3, "gamma": 119.65}, "sites": [["Ba", "1a", 0, 0, 0], ["Ba", "2i", 0.3349, 0.671, 0.3369], ["Ti", "1b", 0, 0, 0.5], ["Ta", "2i", 0.3327, 0.6654, 0.8265], ["O", "1c", 0, 0.5, 0], ["O", "1d", 0.5, 0, 0], ["O", "1e", 0.5, 0.5, 0], ["O", "2i", 0.1701, 0.3418, 0.6755], ["O", "2i", 0.17, 0.8271, 0.6744], ["O", "2i", 0.3465, 0.174, 0.3243]], "relaxed_in": "r²SCAN+U (U = 1.4 eV on Ti)", "starting_structure": "a calculated one from the Open Quantum Materials Database"}, "values": {"mean_charges_e": {"Ba": 1.58, "Ti": 1.82, "Ta": 2.88, "O": -1.37}, "mean_basin_volumes_Å3": {"Ba": 21.4, "Ti": 9.1, "Ta": 9.2, "O": 12.8}}, "ground_state": {"method": "r²SCAN+U", "program": "our DFT code", "energy_above_hull_meV_per_atom": 3, "magnetic_order": "antiferromagnetic"}, "notes_on_the_results": {"notes": ["The remaining notes are on the crystal's structure and ground state.", "The crystal's structure is within 0.1 Å of space group P-3m1.", "The crystal's relaxation began in space group P-3m1 with 15 atoms in the primitive cell, and didn't keep that symmetry.", "Against the structure on which the magnetic orders were first compared, the lowest one's relaxation strains the crystal by up to 1.0% and shifts atoms by up to 0.06 Å.", "The crystal comes out as a metal with its U, which suits insulators: a U favours moments, and an order of charges or orbitals that would open a gap can be missed."]}, "run_times": {"this_property": ["Our DFT code, r²SCAN+U single point with Bader charges (30 atoms, 240 k-points, spin-polarised): 3.0 min on 16 vCPUs (AMD EPYC)."]}}